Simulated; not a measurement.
{"formula": "Fr2NaCu2Cl6", "space_group": "C2/m", "property": "magnetic ground state among collinear orders", "method": {"name": "r²SCAN+rVV10", "program": "dft", "known_error": "On oxides and halides that come out as metals without a U in our tests, it told rightly whether a magnet has a net moment or is an antiferromagnet in 25 of 44, and gave moments to 32 of 38 that have no magnetic order."}, "notes": ["The moments are spins alone, and a site's is that within a sphere whose radius is about 0.4 of its atom's shortest bond.", "A label such as Cl2 counts that element's sites, in the structure's order.", "The values with spin–orbit coupling rest on a further run, with no atom moved and the spins started along c. All the others leave it out.", "Nearly all the compounds of Fr from which the hull is built are copies of like elements' compounds, so a missing competing phase is likelier than usual.", "r²SCAN binds monovalent Cu in halides too weakly against divalent Cu and the metal, by 0.3 to 0.5 eV for each Cu atom in our tests against measurement. So it makes the real CuCl, CuBr and CuI unstable, and halides with less Cu too stable.", "Without a U, r²SCAN+rVV10 can turn an insulating oxide or halide with moments into a metal.", "r²SCAN+rVV10 can give a metal moments that are too large, or that the real one lacks, and can choose the wrong order."], "caution": "Some of these results are doubtful; see the notes after them.", "structure": {"cell": {"a": 13.1, "b": 7.293, "c": 7.677, "beta": 121.29}, "sites": [["Fr", "4i", 0.2358, 0, 0.7178], ["Na", "2a", 0, 0, 0], ["Cu", "4i", 0.4264, 0, 0.2914], ["Cl", "4i", 0.2444, 0, 0.2318], ["Cl", "8j", 0.0159, 0.2533, 0.2739]], "relaxed_in": "r²SCAN+rVV10", "starting_structure": "a guess, made by putting other elements into another crystal's structure, with its cell estimated from like compounds, by learned potentials and a fit to DFT's volumes"}, "values": {"magnetic_order": "ferromagnetic", "kind_of_order_is_decided_in_this_method": false, "net_moment_μB_per_formula_unit": 1.0, "magnetisation_T": 0.037, "site_moments_μB": {"Cu": 0.33, "Cl2": 0.05}, "spin_polarisation_at_fermi_level_percent": -100, "whole_band_gap_of_the_insulating_spin_eV": 3.92, "with_spin_orbit": {"sizes_of_spin_moments_μB": {"Cu": 0.33}, "net_spin_moment_μB_per_formula_unit": 0.99}, "without_it_on_the_same_k_points": {"sizes_of_spin_moments_μB": {"Cu": 0.33}, "net_spin_moment_μB_per_formula_unit": 1.0}, "list_of_orders": [{"order": "parallel spins", "energy_meV_per_magnetic_atom": 0}, {"order": "spins opposed in none of the Cu–Cu pairs at 2.75 Å, all at 5.72 Å and all at 5.76 Å", "energy_meV_per_magnetic_atom": 0.1}, {"order": "spins opposed in none of the Cu–Cu pairs at 2.75 Å, none at 5.72 Å and all at 5.76 Å", "energy_meV_per_magnetic_atom": 0.4}, {"order": "spins opposed in none of the Cu–Cu pairs at 2.75 Å, all at 5.72 Å and none at 5.76 Å", "energy_meV_per_magnetic_atom": 0.6}, {"order": "spins opposed in all of the Cu–Cu pairs at 2.75 Å, none at 5.72 Å and none at 5.76 Å", "energy_meV_per_magnetic_atom": 0.9}]}, "ground_state": {"method": "r²SCAN+rVV10", "program": "dft", "energy_above_hull_meV_per_atom": 27}, "notes_on_the_results": {"notes": ["By their coarse meshes of k-points, the list's energies can be several meV off.", "The polarisation is averaged over about 0.1 eV, and is negative since it favours the minority spin.", "The crystal's relaxation moved far from the starting structure.", "The magnetic order is undecided, since the lowest states are too close to rank with confidence. One of them has opposed spins and no net moment, and the values are for another.", "This is the lowest state found from 19 collinear starts. The list's distances and energies, per Cu, are from rougher runs with fewer k-points, on the structure relaxed from parallel spins. With the full k-points, and relaxed only where that promised a gain, the best other state lies 0.1 meV per Cu higher. The list leaves out further states, from +1.0 up.", "The ground state's Fermi level lies about 0.2 eV above a gap of about 0.3 eV, with 1 electron between them for every 11 atoms, and about 0.2 eV below a gap of about 3.2 eV, with 1 hole between them for every 11 atoms. It is a half-metal, with its gap in the majority spin."]}}